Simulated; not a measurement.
{"formula": "HfZrPd4Ga2", "space_group": "P-6m2", "property": "electric field gradients and quadrupole couplings", "method": {"name": "r²SCAN", "program": "our DFT code", "known_error": "In our tests on 74 crystals, 83 quadrupole couplings of various elements lay typically 10% from the measured ones, and within 25% four times in five, though small ones can be far off."}, "notes": ["The gradients are for atoms at rest. Vzz is the tensor's principal value of largest size. A coupling is the size of eQVzz/h, for the isotope's tabulated quadrupole moment Q (Stone, IAEA, INDC(NDS)-0833, 2021). A site's number counts its element's sites in the structure's order.", "Spin–orbit coupling is left out, which can move the gradients at and beside Hf. In our tests it moved some heavy elements' by next to nothing, and Bi's in Bi₂Se₃ by over half."], "caution": "Some of these results are doubtful; see the notes after them.", "structure": {"cell": {"a": 4.282, "c": 8.53}, "sites": [["Hf", "1a", 0, 0, 0], ["Zr", "1d", "1/3", "2/3", 0.5], ["Pd", "2g", 0, 0, 0.3354], ["Pd", "2h", "1/3", "2/3", 0.162], ["Ga", "2i", "2/3", "1/3", 0.2503]], "relaxed_in": "r²SCAN", "starting_structure": "a calculated one from the Open Quantum Materials Database"}, "values": {"sites": {"Hf": {"Vzz_1e21_V_per_m2": -15.1, "asymmetry": 0.0, "isotope": "177Hf", "quadrupole_coupling_size_MHz": 1233, "highest_NQR_line_MHz": 264}, "Zr": {"Vzz_1e21_V_per_m2": -6.19, "asymmetry": 0.0, "isotope": "91Zr", "quadrupole_coupling_size_MHz": 26.4, "highest_NQR_line_MHz": 7.91}, "Pd1": {"Vzz_1e21_V_per_m2": -4.22, "asymmetry": 0.0, "isotope": "105Pd", "quadrupole_coupling_size_MHz": 67.3, "highest_NQR_line_MHz": 20.2}, "Pd2": {"Vzz_1e21_V_per_m2": -5.22, "asymmetry": 0.0, "isotope": "105Pd", "quadrupole_coupling_size_MHz": 83.4, "highest_NQR_line_MHz": 25.0}, "Ga": {"Vzz_1e21_V_per_m2": 11.4, "asymmetry": 0.0, "Vzz_axis": "along c", "isotope": "69Ga", "quadrupole_coupling_size_MHz": 47.2, "highest_NQR_line_MHz": 23.6}}}, "ground_state": {"method": "r²SCAN", "program": "our DFT code", "energy_above_hull_meV_per_atom": 29, "magnetic_order": "none"}, "notes_on_the_results": {"notes": ["By Löwdin's projections, Ga's p orbital along the axis of Vzz holds 0.71 electrons, and the two across it 0.91 each on average. These counts move charge from anions to cations, so they compare only between sites with like neighbours, and to about 0.03 electron. In our tests such counts followed large changes of a gradient, but not always those of about 10%.", "The gradient at Pd1 and Pd2 is what is left of large parts that cancel. In our repeats of gradients over 0.3 × 10²¹ V/m² that passed our other checks, our DFT code's and VASP's sizes differed by over a quarter at 3 of 36 sites of Pd and 12 of 55 of Pt.", "At Hf, Zr, Pd1 and Pd2, a coarser mesh of k-points may change the gradient by up to a quarter, or by 0.04 × 10²¹ V/m² where it is small."]}, "run_times": {"this_property": ["Our DFT code, r²SCAN single point with electric field gradients (8 atoms, 3,610 k-points): 18 s on 16 vCPUs (AMD EPYC).", "Our DFT code, r²SCAN single point with electric field gradients (8 atoms, 1,800 k-points): 40 s on 4 vCPUs (AMD EPYC).", "Our DFT code, r²SCAN single point (8 atoms, 864 k-points): 28 s on 4 vCPUs (AMD EPYC).", "Together these used 9.3 vCPU-minutes."]}}